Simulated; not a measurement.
{"formula": "RbKAgAs", "space_group": "P2_1/m", "property": "electric field gradients and quadrupole couplings", "method": {"name": "r²SCAN+rVV10", "program": "dft", "known_error": "In our tests on 74 crystals, 83 quadrupole couplings of various elements lay typically 10% from the measured ones, and within 25% four times in five, though small ones can be far off."}, "notes": ["The gradients are for atoms at rest. Vzz is the tensor's principal value of largest size. A coupling is the size of eQVzz/h, for the isotope's tabulated quadrupole moment Q (Stone, IAEA, INDC(NDS)-0833, 2021).", "The remaining notes are on the crystal's structure and ground state.", "The gap in r²SCAN+rVV10 is typically 20 to 30% too narrow, by our tests."], "structure": {"cell": {"a": 6.288, "b": 6.018, "c": 6.645, "beta": 104.08}, "sites": [["Rb", "2e", 0.4575, 0.25, 0.817], ["K", "2e", 0.8075, 0.25, 0.485], ["Ag", "2a", 0, 0, 0], ["As", "2e", 0.2427, 0.25, 0.2674]], "relaxed_in": "r²SCAN+rVV10", "starting_structure": "a calculated one from the Open Quantum Materials Database"}, "values": {"sites": {"Rb": {"Vzz_1e21_V_per_m2": -3.26, "asymmetry": 0.28, "isotope": "87Rb", "quadrupole_coupling_size_MHz": 10.5, "highest_NQR_line_MHz": 5.33}, "K": {"Vzz_1e21_V_per_m2": -0.97, "asymmetry": 0.61, "isotope": "39K", "quadrupole_coupling_size_MHz": 1.42, "highest_NQR_line_MHz": 0.751}, "Ag": {"Vzz_1e21_V_per_m2": -20.7, "asymmetry": 0.18}, "As": {"Vzz_1e21_V_per_m2": -6.85, "asymmetry": 0.72, "Vzz_axis": "at 84° to its shortest bond (to Ag)", "isotope": "75As", "quadrupole_coupling_size_MHz": 51.5, "highest_NQR_line_MHz": 27.9}}}, "ground_state": {"method": "r²SCAN+rVV10", "program": "dft", "energy_above_hull_meV_per_atom": 1, "magnetic_order": "none"}, "notes_on_the_results": {"notes": ["By Löwdin's projections, As's p orbital along the axis of Vzz holds 1.64 electrons, and the two across it 1.47 each on average. These counts move charge from anions to cations, so they compare only between sites with like neighbours, and to about 0.03 electron. In our tests an imbalance of under 0.2 electron followed the gradient poorly."]}, "run_times": {"this_property": ["r²SCAN+rVV10 single point with electric field gradients (8 atoms, 150 k-points): 31 s on 4 vCPUs (Intel Xeon).", "r²SCAN+rVV10 single point (8 atoms, 150 k-points): 32 s on 4 vCPUs (Intel Xeon).", "Together these used 4.2 vCPU-minutes."]}}